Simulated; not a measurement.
{"formula": "BaMg(SO4)2", "space_group": "R-3", "property": "effective masses", "method": {"name": "r²SCAN without spin–orbit coupling or phonons, as the bare bands' conductivity masses, averaged over each edge's carriers at 300 K", "program": "The DFT code and BoltzTraP2 26.3.1", "known_error": "We have no test on bands as narrow as its holes', whose masses depend strongly on the functional, and whose real carriers often hop as small polarons, while in our tests the electrons' masses of 12 semiconductors were 8% off HSE06's."}, "notes": ["A carrier's mass is the harmonic mean over directions.", "The distance to the next band is the least at one k-point, among the states within 0.1 eV of the edge.", "Coordinates of k are in the reciprocal axes of the conventional cell.", "The remaining notes are on the crystal's structure and ground state.", "The gap in r²SCAN is typically 20 to 30% too narrow, by our tests."], "structure": {"cell": {"a": 4.903, "c": 21.958}, "sites": [["Ba", "3a", 0, 0, 0], ["Mg", "3b", 0, 0, 0.5], ["S", "6c", 0, 0, 0.2431], ["O", "6c", 0, 0, 0.3109], ["O", "18f", 0.0249, 0.2986, 0.2227]], "relaxed_in": "r²SCAN", "starting_structure": "a calculated one from the Alexandria database"}, "values": {"electron_mass_mₑ": 0.51, "electron_masses_by_direction_mₑ": {"in the ab plane": 0.5, "along c": 0.53}, "electron_density_of_states_mass_mₑ": 0.5, "effective_density_of_conduction_states_at_300_K_per_cm3": 8.9e+18, "conduction_bottom_at": "Γ", "distance_to_the_next_conduction_band_eV": 0.9, "hole_mass_mₑ": 5.0, "hole_masses_by_direction_mₑ": {"in the ab plane": 3.9, "along c": 10}, "hole_density_of_states_mass_mₑ": 7.8, "effective_density_of_valence_states_at_300_K_per_cm3": 5.5e+20, "valence_top_at": "zone-boundary point k = (0, 0, 1.5)", "distance_to_the_next_valence_band_eV": 0.0}, "ground_state": {"method": "r²SCAN", "program": "dft", "energy_above_hull_meV_per_atom": 5, "magnetic_order": "none"}, "notes_on_the_results": {"notes": ["Two bands meet at the valence top."]}, "run_times": {"this_property": ["r²SCAN single point with band energies (12 atoms, 81 k-points, bands at 68 k-points): 9 s on 4 vCPUs (AMD EPYC).", "r²SCAN single point with band energies, 4 runs (12 atoms, 81 k-points): from 9 s (bands at 320 k-points) to 15 s (bands at 210 k-points) on 16 vCPUs (AMD EPYC), summing to 52 s.", "BoltzTraP2, band interpolation and Boltzmann transport (12 atoms, 7 bands, 537 irreducible k-points): 7 s on 4 vCPUs (Intel Xeon).", "Together these used 15 vCPU-minutes."]}}